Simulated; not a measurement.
{"formula": "Sc3Ni8Rh", "space_group": "R3m", "property": "magnetic moments under pressure", "method": {"name": "r²SCAN, from cells of slightly less and more volume with the shape and atoms relaxed, at 0 K", "program": "dft", "known_error": "In our tests of r²SCAN on three strongly magnetic metals, the net moment's fall with pressure was within 12% of the measured one in two of them, but three times too small in YFe₂, and in 29 crystals whose d ln m/d ln V was 1 or more, another meta-GGA found no magnetic order in half, and typically differed by a factor of two in the rest."}, "caution": "The crystal's structure or ground state is in some doubt; see the notes after the results.", "structure": {"cell": {"a": 4.786, "c": 23.528}, "sites": [["Sc", "3a", 0, 0, 0], ["Sc", "3a", 0, 0, 0.1312], ["Sc", "3a", 0, 0, 0.5183], ["Ni", "3a", 0, 0, 0.3198], ["Ni", "3a", 0, 0, 0.8198], ["Ni", "9b", 0.1667, 0.8333, 0.403], ["Ni", "9b", 0.1687, 0.8313, 0.9031], ["Rh", "3a", 0, 0, 0.637]], "relaxed_in": "r²SCAN", "starting_structure": "a calculated one from the Alexandria database"}, "values": {"log_moment_slope_with_log_volume": 2.03, "hydrostatic_bulk_modulus_GPa": 166}, "ground_state": {"method": "r²SCAN", "program": "dft", "energy_above_hull_meV_per_atom": 34, "magnetic_order": "ferromagnetic"}, "notes_on_the_results": {"notes": ["With 2% less and more volume (steps of 0.02 in ln V), and the shape and atoms relaxed, in the same magnetic order, the pressure changes by +3.47 and −3.15 GPa, which is a bulk modulus of 166 GPa. Each 1% of volume changes a by 0.33% and c by 0.34%.", "The integral of the spin density's size, which is 0.35 μB per atom, changes by −3.98% when squeezed and by +4.15% when stretched, so d ln m/d ln V is 2.03. The net moment changes by −0.064 and +0.068 μB per formula unit.", "The remaining notes are on the crystal's structure and ground state.", "DFT often gives a metal weak moments that the real one lacks, so this one's may not be real.", "The ground state leaves out spin–orbit coupling, which is strong on Rh, and can change or remove the moments, and with them the order and any gap."]}, "run_times": {"this_property": ["r²SCAN relaxation in a fixed cell, 5 runs (12 atoms, 784 k-points, spin-polarised): from 30 s (1 step) to 86 s (4 steps) on 16 vCPUs (AMD EPYC), summing to 4.7 min."]}}